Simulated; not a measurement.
{"material": "amorphous Zn₅₆Ge₃₀W₁₄ oxide", "nominal_atomic_percent": {"Ge": 11.63, "O": 61.24, "W": 5.43, "Zn": 21.71}, "how_its_cells_were_made": "The learned potential PET-MAD-S 1.6 cooled 6 melts of about 100 atoms (starting temperature 3000 to 3500 K) at 66 to 77 K/ps, with its pressure corrected to DFT's, to 45% of their starting temperature, and then to 300 K in a few ps. VASP, in r²SCAN+rVV10 without spin, then relaxed each glass's atoms and volume at 0 K. Springs kept the hot anions from pairing. So fast a quench leaves more disorder than a real glass has, and the composition may really crystallise or unmix.", "cell": "Number 2 of 6. One cell's values scatter about the glass's.", "atoms_in_the_cell": {"Ge": 11, "O": 61, "W": 6, "Zn": 21}, "structure": {"method": "A learned potential's quench, last relaxed in r²SCAN+rVV10 by our DFT code.", "cubic_cell_side_angstrom": 10.737, "positions_angstrom": {"Ge": [[5.98, 7.53, 8.67], [6.65, 7.55, 3.69], [5.64, 0.18, 1.06], [0.45, 8.26, 1.42], [4.27, 5.88, 1.9], [9.85, 0.24, 1.17], [3.2, 2.55, 3.77], [8.68, 10.1, 4.16], [1.77, 6.27, 9.09], [5.88, 2.14, 9.17], [3.94, 6.13, 6.79]], "O": [[5.3, 6.16, 3.35], [1.19, 9.14, 6.58], [8.67, 5.03, 0.22], [4.59, 7.42, 1.09], [8.5, 2.72, 1.55], [5.28, 5.98, 8.05], [1.63, 2.67, 8.71], [10.66, 4.85, 2.75], [3.86, 1.31, 4.76], [5.21, 10.48, 6.27], [7.11, 3.82, 3.55], [4.51, 2.65, 8.18], [1.64, 3.23, 4.18], [9.34, 1.22, 10.51], [9.36, 3.16, 8.97], [3.1, 2.19, 2.05], [5.27, 1.62, 0.0], [10.7, 8.22, 3.13], [6.98, 6.94, 10.02], [1.19, 1.49, 6.36], [1.43, 6.88, 4.93], [7.59, 7.03, 2.24], [2.65, 5.59, 2.43], [3.09, 0.21, 7.72], [4.61, 3.63, 3.56], [2.07, 7.94, 9.2], [9.85, 2.15, 4.02], [5.92, 1.16, 2.5], [3.87, 7.72, 6.21], [4.04, 10.2, 1.19], [7.94, 8.53, 4.51], [1.98, 0.37, 10.14], [5.12, 4.62, 0.98], [6.95, 1.0, 8.44], [10.23, 9.42, 0.52], [9.76, 8.29, 8.85], [10.29, 10.05, 4.88], [6.88, 6.28, 5.04], [0.54, 0.97, 1.9], [8.72, 10.14, 7.06], [0.02, 4.23, 5.99], [4.76, 8.71, 9.07], [6.81, 9.85, 0.43], [2.39, 9.31, 4.02], [0.31, 3.46, 0.53], [2.59, 5.42, 7.7], [0.14, 5.71, 8.96], [9.24, 2.02, 6.65], [10.74, 0.11, 8.31], [8.39, 5.72, 7.81], [8.68, 10.69, 2.47], [9.89, 7.73, 6.19], [2.13, 8.63, 1.35], [6.74, 3.63, 9.49], [6.91, 8.23, 7.41], [2.54, 5.21, 10.3], [5.51, 8.9, 3.43], [6.51, 3.83, 6.12], [10.63, 6.74, 0.76], [4.21, 4.93, 5.57], [7.51, 0.55, 4.69]], "W": [[0.97, 8.59, 4.75], [1.63, 0.91, 8.5], [5.93, 4.61, 4.62], [10.6, 2.45, 5.65], [10.14, 9.11, 7.35], [9.35, 3.26, 0.06]], "Zn": [[4.26, 1.43, 6.62], [3.15, 3.87, 8.97], [0.29, 2.85, 2.59], [6.86, 4.6, 7.82], [5.57, 0.02, 4.34], [9.19, 6.55, 9.59], [6.82, 10.2, 7.13], [9.99, 4.61, 7.68], [3.38, 8.55, 10.51], [2.35, 0.55, 1.3], [1.23, 5.24, 1.1], [9.25, 5.99, 2.13], [7.79, 1.94, 3.26], [4.99, 2.82, 1.68], [1.32, 5.2, 4.08], [3.95, 9.26, 7.25], [6.58, 8.06, 0.88], [6.69, 5.13, 0.05], [8.09, 7.04, 6.39], [8.91, 1.21, 8.46], [3.73, 8.78, 2.6]]}}, "density": {"method": "The volume that VASP's r²SCAN+rVV10 gave after the learned potential's quench.", "known_error": "It was 4% from the measured density (root mean square) in 45 oxide glasses and dense films.", "g_per_cm3": 5.7}, "thermal_conductivity": {"method": "Calculated by the harmonic theory of Allen and Feldman, in r²SCAN+rVV10 without spin, by our plane-wave PAW DFT code. That relaxed the cell's atoms again at its volume, to 0.003 eV/Å, and found its force constants by perturbation theory, at 500 eV and Γ. They were interpolated to 4×4×4 wavevectors, with the long-ranged forces of the Born charges. A mode's diffusivity sums its couplings to the others by the heat flux, and we gave that sum's delta function a Gaussian's standard deviation of 1 meV, which is four spacings of the lower half of the modes. The modes have Bose–Einstein statistics, and the structure is frozen at every temperature. Anharmonicity, the long free paths of sound waves, any electrons' heat and a film's interfaces are left out.", "known_error": "It usually reads low, and it failed its check on films. For about 55 bulk oxide glasses at room temperature, it gave a median 0.8 of the measured value, and 0.65 to 1.1 for eight in ten. About a quarter of those were measured as diffusivities, which we multiplied by our own heat capacities. For 19 oxide and nitride films the median was 0.8 too, but that range was 0.5 to 1.6, and it predicted the changes between one laboratory's films no better than assuming none. In–Zn and In–Ga–Zn oxides read 0.45 to 0.75, and no oxide of Hf or Zr could be checked. Other temperatures are nearly unchecked, and the cold values can be much lower still, as Si₃N₄'s was at 100 K.", "at_300_k_w_per_m_k": 0.652, "along_x_y_and_z_at_300_k_w_per_m_k": [0.636, 0.685, 0.636], "by_temperature_w_per_m_k": {"100 K": 0.397, "150 K": 0.504, "200 K": 0.572, "250 K": 0.619, "300 K": 0.652, "400 K": 0.695, "500 K": 0.72, "600 K": 0.735}}, "dielectric_response": {"method": "Perturbation theory in r²SCAN+rVV10 by our DFT code, on a shifted 2×2×2 mesh, with the ions' part from the harmonic modes at Γ. One soft mode can dominate that part in a cell.", "known_error": "These weren't themselves checked against measurements. In 356 oxide cells both constants were a median 2% above those of a method in VASP, whose static constant erred by about 25% against measured oxides. That one was 1.6 to 1.8 times too high for five of nine films with much La or Zr, and only 0.4 to 0.6 of the four highest measured constants, those of Nb₂O₅, SrTa₂O₆, LaLuO₃ and a bismuth borate.", "electronic_dielectric_constant": 3.74, "static_dielectric_constant": 12.9, "mean_born_charges_e": {"Ge": 3.37, "O": -1.91, "W": 5.21, "Zn": 2.29}}, "run_times": ["r²SCAN+rVV10 relaxation, perturbation theory with a field and Allen–Feldman sums in our DFT code (99 atoms): 567 s on 16 vCPUs (AMD EPYC)."]}